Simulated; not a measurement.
{"formula": "Rb2CeUO6", "space_group": "Fm-3m", "property": "refractive index and optical absorption", "method": {"name": "r²SCAN by independent particles, moved to HSE06's gap, without excitons, local fields, phonons or spin–orbit coupling", "program": "dft", "known_error": "In our tests on 54 crystals with direct gaps over 1.2 eV, it missed the refractive index measured below the gap by 3% on average, while Abbe numbers were about a quarter too high, and absorption near the edge was often only half the measured."}, "notes": ["The onsets share the error of HSE06's gap. In our three tests on gaps that end in an empty f level, HSE06 without spin–orbit coupling lay 0 to 1.1 eV above the measured optical gap.", "The remaining notes are on the crystal's structure and ground state.", "Where empty 5f levels set the gap, that in r²SCAN can be far narrower than a hybrid functional's, and we haven't tested it against measurement.", "With spin–orbit coupling a gap in r²SCAN is usually too narrow, so it needn't be nearer the real one than the gap without."], "caution": "Some of these results are doubtful; see the notes after them.", "structure": {"cell": {"a": 8.707}, "sites": [["Rb", "8c", 0.25, 0.25, 0.25], ["Ce", "4a", 0, 0, 0], ["U", "4b", 0.5, 0.5, 0.5], ["O", "24e", 0.2599, 0, 0]], "relaxed_in": "r²SCAN", "starting_structure": "a calculated one from the Alexandria database"}, "values": {"refractive_index_at_long_wavelengths": 2.09, "electronic_permittivity": 4.37, "refractive_index_at_589_nm": 2.17, "abbe_number": 18, "onset_of_direct_absorption_at_1_per_μm_eV": 3.9, "onset_above_band_gap_eV": 0.27, "onset_of_direct_absorption_at_10_per_μm_eV": 4.05, "direct_absorption_at_589_nm_per_μm": 0, "efficiency_of_an_ideal_solar_cell_0.5_μm_thick_by_direct_absorption_percent": 0.2}, "ground_state": {"method": "r²SCAN", "program": "dft", "energy_above_hull_meV_per_atom": 37, "magnetic_order": "none"}, "notes_on_the_results": {"notes": ["Every transition is moved up by 1.54 eV, which makes the least direct gap 3.63 eV, as in HSE06. That is also its band gap.", "The transition across r²SCAN's least direct gap, at Γ, is forbidden or nearly so: its Kane energy 2|p|²/m is under 0.01 eV. The first transition at that point whose mean Kane energy is 1 eV or more lies 0.39 eV higher.", "Up to 11 eV, the mean ε₂, smoothed by 0.1 eV, has peaks of 5.1 at 5.1 eV, 6.3 at 6.4 eV, 4.9 at 7.7 eV and 3.0 at 9.4 eV.", "With an empty 5f shell, the real absorption can begin far under HSE06's gap. UO₃'s begins about 1 eV under it (Wei et al., Chem. Sci. 16, 6744, 2025), and uranyl salts absorb from 2.5 eV (Skrodzki et al., Sci. Rep. 8, 11629, 2018), though our HSE06 gives UO₂F₂ a gap of 5.0 eV. If p, d or f levels of uranium form a band edge, spin–orbit coupling mixes them, which can brighten a weak or forbidden transition, though not one that parity forbids. r²SCAN misplaces the f levels of Ce and uranium, so the transitions from or to them are unreliable.", "Spin–orbit coupling, which is left out, narrows the least direct gap by 0.56 eV, and may move the onsets by as much. A solar cell's efficiency could be far from this one."]}, "run_times": {"this_property": ["HSE06 single point (10 atoms, 4×4×4 k-mesh): 16 s on 16 vCPUs (Intel Xeon).", "r²SCAN single point with independent-particle optics (10 atoms, 5×5×5 k-mesh, 99 bands, k·p interpolation between the k-points): 40 s on 4 vCPUs (Intel Xeon).", "r²SCAN single point with independent-particle optics (10 atoms, 5×5×5 k-mesh, 1 k-point for the optics, 40 empty bands): 11 s on 4 vCPUs (Intel Xeon).", "Together these used 7.7 vCPU-minutes."]}}